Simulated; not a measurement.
{"formula": "Na4PdP2S8", "space_group": "P-1", "property": "relaxed structure and formation energy", "method": {"name": "r²SCAN", "program": "dft", "known_error": "On compounds other than oxides and halides in our tests, it missed measured formation enthalpies by 0.06 eV per atom and volumes by 1.6% on average. Its competing phases and elements may have used any of our builds. Put on one zero, their energies agreed within 0.13 meV per atom in nine of ten, but about one magnetic run in fifty ended in another state."}, "notes": ["The hull is built from a list of measured and predicted phases of these elements, in the same method. Most of those were relaxed by a learned potential and then loosely by DFT, which in a few left the potential's cell as it was.", "In our tests the cohesive energies of 22 transition metals missed by 0.4 eV per atom on average, and a compound carries its elements' errors in proportion.", "A label such as Na1 counts that element's sites, in the structure's order.", "Our list of phases has no other structure of this formula, so none was compared.", "The gap in r²SCAN is typically 20 to 30% too narrow, by our tests."], "values": {"formation_energy_eV_per_atom": -0.879, "energy_above_hull_meV_per_atom": 0, "cohesive_energy_eV_per_atom": 3.47, "band_gap_eV": 1.85, "gap_is_direct": false, "least_direct_gap_eV": 1.88, "density_g_per_cm3": 2.53, "volume_Å3_per_atom": 22.59, "magnetic_order": "none", "dimensions_of_bonding": 3, "is_polar": false, "nearest_neighbours_Å": {"P–S": 2.02, "Pd–S": 2.34, "Na–S": 2.82}, "neighbours": {"Na1": "6 S at 2.82 to 3.17 Å", "Na2": "6 S at 2.88 to 3.19 Å", "Pd": "4 S (2 at 2.34 and 2 at 2.37 Å) [PdS₄ square, angles 82 to 98°]", "P": "4 S (1 at 2.02, 1 at 2.03 and 2 at 2.08 Å)", "S1 and S4": "1 P at 2.08 Å, 1 Pd at 2.34 to 2.37 Å (P–S–Pd 89 to 91°) and 2 Na at 2.90 to 3.19 Å", "S2 and S3": "1 P at 2.02 to 2.03 Å and 4 Na at 2.82 to 3.10 Å"}, "shortest_distances_of_other_pairs_Å": {"Na–Pd": 3.44, "Na–P": 3.46, "Na–Na": 3.87}, "lowest_mixture_of_other_formulas": [{"formula": "Na3PS4", "space_group": "P-42_1c", "share_of_atoms": 0.533, "formation_energy_eV_per_atom": -1.055, "structure_is_from": "the Materials Project"}, {"formula": "NaPdPS4", "space_group": "I4/mcm", "share_of_atoms": 0.467, "formation_energy_eV_per_atom": -0.677, "structure_is_from": "the Materials Project"}], "energy_above_that_mixture_meV_per_atom": -1}, "structure": {"cell": {"a": 5.997, "b": 6.96, "c": 8.129, "alpha": 89.21, "beta": 87.77, "gamma": 88.42}, "sites": [["Na", "2i", 0.2514, 0.8288, 0.5532], ["Na", "2i", 0.2602, 0.398, 0.1379], ["Pd", "1a", 0, 0, 0], ["P", "2i", 0.1848, 0.2807, 0.7247], ["S", "2i", 0.1406, 0.7952, 0.2087], ["S", "2i", 0.2449, 0.5475, 0.8061], ["S", "2i", 0.2539, 0.2372, 0.4832], ["S", "2i", 0.3412, 0.0728, 0.8686]], "relaxed_in": "r²SCAN", "before_relaxation": {"source": "a calculated one from the Open Quantum Materials Database", "space_group": "P-1", "cell": {"a": 5.951, "b": 6.794, "c": 8.447, "alpha": 88.59, "beta": 87.05, "gamma": 86.68}, "sites": [["Na", "2i", 0.2527, 0.8142, 0.5361], ["Na", "2i", 0.2655, 0.3847, 0.1238], ["Pd", "1a", 0, 0, 0], ["P", "2i", 0.1833, 0.2822, 0.7272], ["S", "2i", 0.1456, 0.7916, 0.2048], ["S", "2i", 0.2391, 0.5568, 0.8029], ["S", "2i", 0.2518, 0.2398, 0.4925], ["S", "2i", 0.346, 0.0676, 0.8686]]}}, "notes_on_the_results": {"notes": ["DFT reaches this structure both by itself and after a learned potential has taken the relaxation's first steps. No distortion of lower symmetry was looked for, except any that an order of spins or orbitals brings, so the crystal may be unstable against one.", "Through its 6 S, each Na shares edges with 4 Na and 2 P, and corners with 6 Na (Na–S–Na 103 to 159°), 2 Pd and 2 P. Through its 4 S, Pd shares edges with 2 P, and corners with 8 Na. Through its 4 S, P shares edges with 4 Na and 1 Pd, and corners with 4 Na.", "The formation energy is relative to bcc Na, fcc Pd (ferromagnetic in r²SCAN, unlike the real metal; the moments lower that metal by about 10 meV per Pd atom), black P (measured enthalpies usually start from red P or else from white P, which lies higher) and orthorhombic S₈.", "No moments survive from a start with parallel spins.", "The band gap is indirect, from a point near k = (0.28, −0.02, 0.08) to a point near k = (0.5, 0.12, −0.05). At their nearest, the two edges' k-points lie 0.25 Å⁻¹ apart. The least direct gap lies at a point near k = (0.45, −0.12, 0.11). Here k is in the reciprocal axes of the conventional cell."]}, "run_times": {"relaxation_and_ground_state": ["The learned potential PET-MAD, first guess at the structure, which DFT may not use (15 atoms): 14 s on 4 vCPUs (AMD EPYC).", "r²SCAN single point, 3 runs (15 atoms): from 5 s (32 k-points, spin-polarised) to 8 s (120 k-points) on 16 vCPUs (AMD EPYC), summing to 21 s.", "r²SCAN relaxation, 2 runs (15 atoms): 7 s (24 k-points, 6 steps) and 12 s (32 k-points, 7 steps) on 16 vCPUs (AMD EPYC).", "r²SCAN single point with band energies, 3 runs (15 atoms, 32 k-points): from 8 s (bands at 46 k-points) to 10 s (bands at 106 k-points) on 16 vCPUs (AMD EPYC), summing to 27 s.", "r²SCAN single point with band energies (15 atoms, 32 k-points, bands at 15 k-points): 18 s on 4 vCPUs (Intel Xeon).", "Together these used 20 vCPU-minutes."]}}